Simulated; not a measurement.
{"film": "amorphous In–Si oxide (In:Si = 5:1)", "defect": "a proton", "series": "Protons in whole cells of amorphous oxides, from film to film", "method": "Plane-wave PAW DFT in our DFT code, at the one k-point (¼, ¼, ¼) and at the film's own fixed lattice. r²SCAN found the structures, with the middle of a smooth cutoff at 330 eV in the searches and then at 540 eV. HSE06, DD-PBE0 and HISS are single points at those structures, at 510 eV. DD-PBE0 has 1/ε∞ = 0.274 of exact exchange, by the film's calculated ε∞, and HISS is a double range-separated hybrid. An even number of electrons was relaxed without spin, and then tested for a lower magnetic state in r²SCAN, but not in the hybrids. \"HSE06, relaxed\" has each structure converged again in HSE06. The search alone was at the k-point (½, ½, ½). A site is named by the metals about its O in the perfect film. The proton was relaxed from three starts on every O, and from more on the lower ones, with no anneal of the film. The hydride was relaxed in holes throughout the cell, and again about the lowest. A minimum or a hop wasn't kept if its atoms that move over 0.5 Å are 20 or more, and form a chain across the cell, and so join their own images. A glass can relax for good when it's disturbed. So at low or limiting minima the defect was undone and the film relaxed, and any gain of over 0.05 eV was added back there, and at each minimum that is nearer to that film than to the first. That test can miss a gain, so a low site may still owe some of its depth to one. It can also find a gain that a form hadn't taken, which puts that form too high. At −1, H was also searched throughout the cell as a hydroxyl beside two electrons that metals trap, mostly by drawing two metals together as the O between them made way, or by making room for a lone pair on any Sn, Sb or Ge. That search was at (¼, ¼, ¼), and passed over any form whose undoing left the glass itself lower. Each such form has its own correction for images. It had no hops, so how fast it arises is unknown. The table's energies are r²SCAN single points at 540 eV on the search's structures. An O's lowest minimum may also be one that the search for hops came upon, and the low sites were searched hardest. The cell's lowest were relaxed again at 540 eV. A formation energy has the Fermi level at the same method's conduction edge, with the atoms at rest, counts O from ½O₂ and H from ½H₂, and has Kumagai and Oba's correction for a charge's images, as the mean over the cell's converged structures at that charge. The level is the Fermi level at which the lowest forms that were found at the two charges tie, wherever they lie in the cell. It's counted from that edge, so one in the gap is negative. Lengths, charges and harmonic wavenumbers are r²SCAN's. A metal counts as bonded to O and to H within 2.65 and 2.45 Å for In and 2.15 and 1.95 Å for Si. A bond to O is broken or made if it passes that by 0.15 Å on both sides.", "film's_making": "The film is modelled by 6 cubic and periodic cells of 155 atoms, with no surface and no hydrogen of their own. They're fully oxidised (In at +3, Si at +4), so no cation dopes them, and they have no carriers. A learned potential cooled each from a melt, at 30 K/ps from 1,900 to 700 K, at no pressure. Its cations began mixed at random, and cells so small can't show whether they would separate. r²SCAN relaxed the cells to zero pressure, though a cube keeps a shear stress, mostly of 1 to 2 GPa, and aged them: it put a vacancy (neutral, and +2) or a proton at each O, or a hydride beside each metal atom, relaxed, undid that and relaxed again, and kept forms that were over 0.04 eV lower with no O–O or metal–metal bond. A wider search can still find lower ones. A sputtered or ALD film isn't made so, and its structure may differ.", "known_errors": "The following tests are of the same methods in amorphous In–Ga–Zn oxides, and not in this film. In six cells of different compositions, r²SCAN's search for the proton went on with more starts at every O and about 70% more hops, which lowered the lowest site in one, by 0.06 eV. An anneal by a learned potential, of 32 ps at up to 900 K, then led to a deeper site in two, by 0.12 and 0.18 eV (9 and 15% of the long-range barrier), or in all six, by up to 0.5, if changes that span the cell count. None of those cells was of lowered density. Some of a site's depth in a hybrid may be a gain of the film's that r²SCAN lacks. The remaining tests were of defects at single sites in such films. Forms in five compositions were relaxed again in cells eight times as large, in r²SCAN at the lower cutoff and with no new search. Some bare vacancies then gave their electrons to the band, and fell by 0.4 to 1.5 eV (30% of r²SCAN's gap or more), so the small cell can hold forms that a film wouldn't. They were all three neutral ones whose filled level lay within 0.3 eV of the conduction edge, three of 13 from there to 0.7, and seven of nine at +1 within 0.6, but none of 13 deeper forms. With electrons kept at the defect, 39 levels moved by 0.05 eV (root mean square; 4% of that gap), and 81 formation energies by 0.06, but 20 others, in which more than five atoms move over 0.5 Å, by 0.18 (15%). At the same structures, 16 r²SCAN levels differed in VASP by 0.04 eV, and 40 formation energies by 0.07 (root mean squares; 3 and 5% of the gap). From each method's conduction edge, 29 levels lay on average 0.57 eV higher in r²SCAN than in the RPA with G₀W₀'s edge, and 0.40 higher in HSE06 (19 and 14% of G₀W₀'s gap). DD-PBE0's and HISS's differed from the RPA's by 2 and 5% of it (root mean squares), though their gaps are 17% wider. Those tests were made before the hydroxyl was searched at −1. With about twice the starts its energy stayed within 0.05 eV at 17 of 24 sites, fell at six, by up to 0.3 eV (about 25% of r²SCAN's gap), and rose at one, by 0.4. A site then also starts from the whole cell's other minima, which lowered about one in eight, by a median of 0.3 eV and up to 1.2. Others may be missed by as much. In cells eight times as large, 20 forms with two electrons trapped beside one H were relaxed again too. Five of the nine whose filled level lay over r²SCAN's conduction edge or within 0.3 eV of it gave them to the band, but none of 11 deeper ones. With their electrons kept, their levels moved by 0.05 eV (root mean square; 3% of r²SCAN's gap). With the hydroxyl, 13 r²SCAN levels differed in VASP by 0.02 eV (2% of the gap), and 11 lay on average 0.57 eV over the RPA's, HSE06's 0.36 over, DD-PBE0's 0.04 under and HISS's 0.06 over (19, 12, 1 and 2% of G₀W₀'s gap). The correction for images puts its whole charge at the H, which by a model of two point charges lowers its level by about 0.02 eV.", "lab_check": "Nothing that this method gives for defects in this film has been checked against measurements. Against six measured amorphous oxides with Sn or Mg, HSE06's gaps were on average 31% too narrow, and HISS's and DD-PBE0's 12 and 15% off (root mean squares). What follows is of the same method in oxides of In, Ga and Zn alone. We found no measured thermodynamic level or formation energy of this defect in an amorphous film, so those and their trends with composition are unchecked. r²SCAN and HSE06 make H a shallow donor in crystalline ZnO, In₂O₃ and β-Ga₂O₃, as H or muonium is observed to be, while DD-PBE0 and HISS put its (+1/−1) level 0.3 eV under β-Ga₂O₃'s conduction edge. In dense amorphous InGaZnO₄ each method makes the lowest H⁺ stabler than the lowest H⁻ up to the conduction edge, in all eight cells, and in HSE06 no neutral atom was stable at any of 58 sites, as measured carriers and muons imply. A hydroxyl beside two trapped electrons, which was searched after that check, is stabler than the cell's lowest H⁺ at the edge in one of them in DD-PBE0 and HISS, and in none in r²SCAN or HSE06. With no bar set, H⁻'s filled level there (at the 50 or so sites where it stood out from the valence band) was on average 27% shallower in HSE06 than a measured state that grows with H but may be OH's, and 3 to 6% deeper in HISS and DD-PBE0. Five of hydrogen's harmonic wavenumbers in crystalline ZnO and In₂O₃ were 5.3% from measured ones in r²SCAN (root mean square, with the stretches' anharmonicity taken out), which just misses our bar of 5%. HSE06's gap of amorphous InGaZnO₄ is 21% under measured ones, and DD-PBE0's and HISS's are 8 to 9% over.", "cell": {"name": "cell 4", "atoms": "In50 Si10 O95", "side_Å": 12.66, "film's_density_g/cm³": 6.14, "defects_per_cm³": "5e+20"}, "table_in_r²SCAN": {"columns": "the O and its metals; and at its lowest minimum, H's distances to that O and to the next in Å, the furthest move of an atom of the film in Å, and the energy. Energies are in eV, over the table's lowest.", "rows": ["60 In2Si 0.971 2.14 0.3 1.28", "62 In4 0.983 1.77 0.7 0.76", "63 In3 1.029 1.49 0.7 0.45", "64 In4 0.984 1.88 0.7 1.11", "65 In3 0.984 1.80 0.6 0.43", "66 In3 0.979 1.93 0.6 0.34", "67 In2Si 0.972 2.36 0.5 1.44", "68 In4 1.000 1.81 0.8 1.49", "69 In4 0.983 1.91 0.6 0.75", "71 In4 1.001 1.67 1.3 1.14", "72 In3 0.977 1.95 0.3 0.47", "73 In4 0.993 1.70 0.4 1.22", "74 In4 1.025 1.52 0.3 0.58", "75 In4 0.976 2.14 1.2 1.01", "77 In4 0.993 1.67 0.4 0.02", "78 In2Si 1.053 1.46 0.4 1.31", "80 In2Si 1.010 1.61 0.4 1.15", "81 In4 0.975 2.12 0.3 1.28", "82 In2Si 0.999 1.64 0.6 0.99", "83 In3 0.972 2.29 0.2 1.08", "84 In4 0.981 1.80 0.7 0.55", "86 In3 0.978 1.90 0.3 0.83", "87 In4 0.981 1.76 0.9 0.62", "88 In3 0.995 1.70 0.3 0.52", "89 In3 0.972 2.18 1.4 0.41", "90 InSi 0.999 1.73 0.6 0.72", "91 In3 0.989 1.69 0.6 0.07", "92 In2Si 1.041 1.44 0.4 1.35", "93 In3 0.981 1.91 0.2 0.73", "94 In2Si 1.027 1.58 0.6 0.82", "95 In2Si 0.997 1.69 0.7 1.47", "96 In3 1.033 1.49 0.3 0.31", "97 In4 1.031 1.57 0.6 0.75", "98 In3 0.991 1.62 0.3 0.75", "99 In4 0.990 1.98 0.4 1.68", "100 In3 0.995 1.70 0.4 0.29", "101 In3 0.987 1.77 1.2 0.00", "103 In4 0.984 1.85 1.9 0.87", "104 In2Si 1.011 1.51 0.2 1.70", "105 In4 0.983 1.80 0.6 0.83", "106 In4 0.994 1.83 0.6 0.94", "107 In4 0.987 1.67 0.8 1.00", "108 In2Si 1.048 1.45 0.3 1.60", "109 In3 0.969 2.46 0.7 0.69", "110 In4 0.985 1.70 0.8 0.84", "111 In2Si 0.994 1.74 1.0 1.36", "112 In2Si 0.997 1.84 0.5 1.61", "113 In2Si 0.983 1.95 0.3 1.63", "114 In2Si 0.982 2.02 0.4 1.32", "115 In2Si 0.970 2.51 0.4 1.08", "116 In4 0.971 2.12 0.6 1.17", "118 In4 0.978 2.21 0.6 0.96", "120 In4 1.054 1.42 1.2 0.78", "121 In2Si 0.976 2.11 0.8 1.20", "122 In3 0.988 1.85 0.5 0.78", "123 In2Si 1.005 1.56 0.3 0.59", "124 In4 0.975 2.30 0.5 1.25", "126 In4 1.044 1.49 0.9 1.27", "127 In4 0.978 2.07 1.8 0.76", "128 In4 1.024 1.59 2.0 1.08", "129 In4 0.985 1.89 0.7 0.62", "130 In2Si 1.005 1.72 0.6 0.83", "131 In4 0.989 1.88 0.9 0.75", "133 In2Si 0.976 2.21 0.8 0.92", "134 In2Si 0.991 1.74 0.3 1.45", "135 In3 1.002 1.66 0.4 1.13", "136 In3 0.989 1.75 0.5 0.42", "138 In3 0.979 2.18 0.3 0.59", "139 In3 1.011 1.56 1.1 0.26", "140 In2Si 0.973 2.35 0.5 1.32", "141 In2Si 0.970 2.51 0.2 1.41", "142 In2Si 0.982 1.95 0.3 1.50", "143 In3 0.966 2.01 0.3 0.82", "144 In3Si 1.048 1.39 0.3 1.86", "145 In4 1.003 1.66 0.7 0.65", "146 In4 0.973 2.12 0.5 0.75", "148 In4 0.989 1.73 0.6 1.13", "149 In4 0.998 1.58 0.8 1.62", "150 In2Si 0.998 1.80 0.4 1.38", "151 In2Si 1.032 1.49 1.0 1.54", "152 In2Si 1.004 1.56 0.3 1.22"], "mean_eV": 0.98, "standard_deviation_eV": 0.42, "mean_by_metals_eV": {"In3": "0.54 at 21 sites", "In4": "0.96 at 34 sites", "In2Si": "1.30 at 29 sites"}}, "O_on_which_no_minimum_was_kept": {"In2Si": 8, "In3Si": 1}, "cell's_gap_eV": {"HSE06": 2.25, "DD-PBE0": 3.18, "HISS": 3.22, "HSE06, relaxed": 2.38}, "lowest_at_charge_+1": [{"site": "O 101 (In3)", "its_metals_in_the_perfect_film_(and_how_many_O_each_has)": "In at 2.04 Å (6 O), In at 2.06 Å (6 O), In at 2.17 Å (6 O)", "hydrogen_is": "a hydroxyl", "hydrogen": [{"nearest_O_Å": 0.987, "next_O_Å": 1.77, "between_those_O_Å": 2.75, "nearest_O's_metals": "In at 2.12 Å (6 O), In at 2.17 Å (6 O)", "Bader_charge_e": 0.6}], "H's_wavenumbers_cm⁻¹": [3283, 1186, 785], "film's_change": {"furthest_move": "O by 1.18 Å", "move_over_0.5_Å": "1 O", "bonds_broken": "1 In–O"}, "formation_energy_eV": {"r²SCAN": -1.46, "HSE06": -1.28, "DD-PBE0": -0.89, "HISS": -0.89, "HSE06, relaxed": -1.24}}, {"site": "O 77 (In4)", "its_metals_in_the_perfect_film_(and_how_many_O_each_has)": "In at 2.12 Å (6 O), In at 2.19 Å (5 O), In at 2.25 Å (6 O), In at 2.61 Å (6 O)", "hydrogen_is": "a hydroxyl", "hydrogen": [{"nearest_O_Å": 0.993, "next_O_Å": 1.67, "between_those_O_Å": 2.66, "nearest_O's_metals": "In at 2.21 Å (6 O), In at 2.39 Å (6 O), In at 2.46 Å (6 O)", "Bader_charge_e": 0.61}], "H's_wavenumbers_cm⁻¹": [3163, 1189, 966], "film's_change": {"furthest_move": "O by 0.43 Å", "bonds_made": "1 In–O"}, "atoms_within_3.5_Å_xyz": "H 0.00 0.00 0.00; O 0.66 0.73 0.11; O -1.20 -1.16 -0.05; O 1.46 -1.54 -1.31; In 1.63 0.54 -1.87; In 1.26 0.01 2.31; Si -1.53 -1.71 1.44; In -0.91 2.41 0.96; O -0.62 -0.07 -2.69; O -2.51 1.37 0.16; In -2.50 -0.14 -1.47; O -0.45 1.25 2.60; O -0.29 -1.50 2.52; In -0.39 -2.14 -2.14; O 1.36 -3.08 0.76", "formation_energy_eV": {"r²SCAN": -1.44, "HSE06": -1.28, "DD-PBE0": -0.89, "HISS": -0.91}}], "lowest_H⁻_at_charge_−1,_from_149_starts": [{"hydrogen_is": "H on metal", "hydrogen": [{"nearest_O_Å": 2.47, "its_metals": "In at 1.75 Å (4 O), In at 2.09 Å (6 O)", "Bader_charge_e": -0.4}], "H's_wavenumbers_cm⁻¹": [1694, 732, 697], "film's_change": {"furthest_move": "In by 0.49 Å", "bonds_broken": "2 In–O", "bonds_made": "2 In–O"}, "atoms_within_3.5_Å_xyz": "H 0.00 0.00 0.00; In 1.74 0.15 -0.13; In -1.75 0.17 -1.13; O -1.93 1.20 0.96; O -1.39 -1.85 -1.12; O 0.18 0.51 -2.60; O 1.48 -2.18 0.53; O 1.51 2.20 0.70; O 1.36 -0.09 2.69; O -1.48 2.32 -1.39; In -0.47 -3.12 0.29; In -0.42 2.97 1.07; O 2.72 0.12 -2.06"}, {"hydrogen_is": "H on metal", "hydrogen": [{"nearest_O_Å": 2.433, "its_metals": "In at 1.85 Å (5 O), In at 1.98 Å (5 O)", "Bader_charge_e": -0.43}], "H's_wavenumbers_cm⁻¹": [1389, 1145, 558], "film's_change": {"furthest_move": "O by 0.58 Å", "move_over_0.5_Å": "1 O"}, "atoms_within_3.5_Å_xyz": "H 0.00 0.00 0.00; In -0.68 -0.80 1.52; In 0.92 -1.38 -1.08; O 0.69 1.75 1.54; O -0.72 1.67 -1.79; O -0.21 -2.54 0.40; O -1.17 -1.45 -1.89; In 0.32 2.86 -0.14; O 1.12 -0.52 2.66; O 1.63 0.01 -2.52; O -1.86 0.66 2.39; In -2.40 0.15 -2.20; Si 1.55 1.06 2.67; O 2.79 -1.70 -0.11; O -3.01 -1.22 0.65"}], "methods_agree_on_its_sign": true, "lowest_hydroxyls_beside_two_trapped_electrons_at_charge_−1,_from_252_starts": [{"hydrogen_is": "a hydroxyl", "hydrogen": [{"nearest_O_Å": 0.973, "next_O_Å": 2.35, "between_those_O_Å": 3.32, "nearest_O's_metals": "In at 2.15 Å (5 O), In at 2.29 Å (6 O), In at 2.52 Å (6 O)", "Bader_charge_e": 0.57}], "trapped_electrons": {"of_the_highest_filled_level": "In with 3 O has 34% (and gains 0.86 e), In with 5 O has 4% (and gains 0.08 e)", "closest_of_those_metals": "In–In at 3.01 Å, against 3.36 in the perfect film"}, "H's_wavenumbers_cm⁻¹": [3616, 1002, 642], "film's_change": {"furthest_move": "O by 1.88 Å", "move_over_0.5_Å": "4 O and 1 In", "bonds_broken": "2 In–O", "bonds_made": "4 In–O"}, "formation_energy_eV": {"r²SCAN": 0.16, "HSE06": 0.04, "DD-PBE0": -0.33, "HISS": -0.12, "HSE06, relaxed": -0.01}, "notes": ["Here, in r²SCAN, the highest filled level lies over the conduction edge or within 0.3 eV of it, so in a larger cell the band may take its electrons.", "The film doesn't go back once this form is undone, but in r²SCAN stays 0.94 eV over where it began, which could hide a gain of its own."]}, {"hydrogen_is": "a hydroxyl", "hydrogen": [{"nearest_O_Å": 0.975, "next_O_Å": 2.09, "between_those_O_Å": 3.04, "nearest_O's_metals": "In at 2.36 Å (6 O), In at 2.43 Å (6 O), In at 2.49 Å (5 O)", "Bader_charge_e": 0.56}], "trapped_electrons": {"of_the_highest_filled_level": "In with 4 O has 32% (and gains 0.77 e)"}, "H's_wavenumbers_cm⁻¹": [3530, 840, 835], "film's_change": {"furthest_move": "O by 1.57 Å", "move_over_0.5_Å": "1 O", "bonds_broken": "2 In–O", "bonds_made": "1 In–O"}, "formation_energy_eV": {"r²SCAN": 0.19, "HSE06": 0.02, "DD-PBE0": -0.35, "HISS": -0.21, "HSE06, relaxed": -0.02}, "notes": ["Here, in r²SCAN and HSE06, the highest filled level lies over the conduction edge or within 0.3 eV of it, so in a larger cell the band may take its electrons.", "The film doesn't go back once this form is undone, but in r²SCAN stays 0.94 eV over where it began, which could hide a gain of its own."]}], "that_level_with_the_lower_of_H⁻_and_a_hydroxyl_beside_two_trapped_electrons_eV": {"r²SCAN": 0.81, "DD-PBE0": 0.27, "HISS": 0.35, "HSE06, relaxed": 0.61}, "methods_agree_on_that_one's_sign": true, "note_on_it": "In r²SCAN and HSE06 it rests on a shallow trap, whose electrons the band may take in a larger cell.", "notes": ["In the search, the defect was undone at 74 minima of charge +1, and the film gained under 0.05 eV at each."], "run_times": ["rough r²SCAN relaxations of a search, in our DFT code, 143 runs (155 to 156 atoms): 63 to 2,324 s each on 4 vCPUs (AMD EPYC, AMD EPYC 9755, Intel Xeon).", "r²SCAN single points at the search's sites, with the search for lower states, in our DFT code, 4 runs (156 atoms): 51 to 86 s each on one H100.", "r²SCAN relaxation and single point, in our DFT code, 14 runs (155 to 156 atoms): 134 to 314 s each on 8 vCPUs (AMD EPYC, AMD EPYC 9755, Intel Xeon).", "single points in HSE06, DD-PBE0, HISS, with the search for lower states, in our DFT code, 24 runs (155 to 156 atoms): 35 to 77 s each on one H100.", "HSE06 relaxation and single point, in our DFT code, 12 runs (155 to 156 atoms): 20 to 28 s each on one H100.", "single points in r²SCAN, HSE06, DD-PBE0, HISS, with the search for lower states, in our DFT code (155 atoms): 109 s on one H100.", "single points in HSE06, with the search for lower states, in our DFT code (155 atoms): 34 s on one H100.", "the whole cell's rough r²SCAN force constants, by finite differences, in our DFT code, 19 runs (156 atoms): 98 to 126 s each on one H100.", "r²SCAN saddle search and single point, in our DFT code, 12 runs (156 atoms): 178 to 516 s each on 8 vCPUs (AMD EPYC, AMD EPYC 9755, Intel Xeon).", "HSE06 saddle search and single point, in our DFT code, 12 runs (156 atoms): 26 to 66 s each on one H100.", "the molecule H₂ in each method, in our DFT code (2 atoms): 158 s on 8 vCPUs (AMD EPYC).", "r²SCAN force constants by finite differences, in our DFT code, 11 runs (156 atoms): 194 to 627 s each on 8 vCPUs (AMD EPYC, AMD EPYC 9755, Intel Xeon)."]}